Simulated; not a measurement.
{"formula": "ScZrPtZn", "space_group": "Pmmm", "property": "optical response and colour of a metal", "method": {"name": "r²SCAN", "program": "dft", "known_error": "In our tests on 21 metals, its reflectance near 633 nm missed the measured one by 4 percentage points in the median, but by 19 to 28 in copper, TiN and AuAl₂, and in an earlier test by 38 in VN."}, "notes": ["The spectrum is that of independent particles, without local fields or spin–orbit coupling. The free electrons' damping isn't calculated, but taken as 0.1 eV. The transitions between bands are smeared by 0.1 eV, and their lifetimes, which would smooth peaks and dips, are left out.", "A reflectance is a flat surface's at normal incidence, and the colour is that of its mirror reflection in daylight. They and ε are means over polarisations. The film is free-standing and has that mean ε, and the sunlight is AM1.5G. The sphere is far smaller than the wavelength, and a value for a range is a mean over photon energy.", "The lowest plasmon is taken as the first energy at which ε₁ rises through zero with an ε₂ under 2, or under 5 if that zero is sharp. The strongest peak of energy loss can lie far higher. Over 8 eV ε₁ often grazes zero, so the plasmon can be many eV wide, and another zero could have counted. Its energy hasn't been tested against measurement."], "values": {"unscreened_plasma_energy_of_free_electrons_eV": 3.89, "least_unscreened_plasma_energy_over_polarisations_eV": 3.31, "polarisation_of_plasmon_and_onset": "along a", "lowest_plasmon_eV": 13.79, "interband_onset_eV": null, "reflectance_percent": {"450 nm": 43, "550 nm": 49, "633 nm": 55, "650 nm": 56}, "permittivity_at_633_nm": {"ε1": -4.3, "ε2": 16}, "interband_ε2": {"0.5 eV": 57, "0.75 eV": 45, "1 eV": 34, "1.25 eV": 26, "1.5 eV": 24, "2 eV": 15, "3 eV": 9.4, "5 eV": 13}, "plasmonic_quality_−ε1/ε2_at_633_nm": 0.26, "colour_CIELAB": {"L*": 76, "a*": 2, "b*": 7, "C*": 7}, "sunlight_absorbed_by_an_opaque_piece_percent": 44, "daylight_through_a_10_nm_film_percent": 32, "width_of_hyperbolic_range_eV": 0.0, "absorption_of_a_small_sphere_in_water_um2_per_um3": {"400 to 700 nm": 20, "700 to 1350 nm": 5.8}, "mean_interband_ε2_from_800_to_2500_nm": 36}, "structure": {"cell": {"a": 3.396, "b": 4.61, "c": 4.663}, "sites": [["Sc", "1a", 0, 0, 0], ["Zr", "1g", 0, 0.5, 0.5], ["Pt", "1d", 0.5, 0, 0.5], ["Zn", "1f", 0.5, 0.5, 0]], "relaxed_in": "r²SCAN", "starting_structure": "a calculated one from the Alexandria database"}, "ground_state": {"method": "r²SCAN", "program": "dft", "energy_above_hull_meV_per_atom": 71, "magnetic_order": "none"}, "notes_on_the_results": {"notes": ["The free electrons' plasma energy is 3.89 eV (4.6 along a, 3.7 along b and 3.3 along c). The plasmon is given for light polarised along a, where the crystal conducts best. That polarisation's ε₁ first rises through zero at 1.92 eV, but with an ε₂ of 11 that is too damped to count as a plasmon. The lowest zero that is sharp, or has little loss, is the plasmon at 13.79 eV.", "Up to 8 eV, the mean ε₂ of the transitions between bands has a local peak of 13 at 4.8 eV. For light polarised along a, the ε₂ of the transitions between bands is already over 1 at 0.3 eV, the lowest energy that is looked at, so no onset is given. A clear window, in which it stays under 1 just above the plasmon, is looked for only where the plasmon lies under 5 eV.", "At 633 nm, by axis, ε is 0.52 + 11i along a, −8.0 + 17i along b and −5.5 + 21i along c. Depending on the polarisation, it reflects 43% along a, 62% along b and 60% along c, a contrast of 19 points.", "Between 0.5 and 5 eV, a small sphere of it in water absorbs with its most prominent peak at 3.08 eV, where its cross-section for each volume is 30 μm² per μm³ and ε is 0.54 + 7.3i for the polarisation that absorbs most. By 5 eV that cross-section has risen further, to 39. The sphere's plasmon needs ε₁ near −3.5 and a small ε₂.", "From 1.93 eV to 2.99 eV, ε₁ is negative for one polarisation and positive for another, and that is the widest of several such stretches. But to count as hyperbolic it has to be larger in size than ε₂ in both, and no such range is 0.05 eV wide. Within that stretch it comes nearest at 2.65 eV, where ε is 2.3 + 11i along a, −2.1 + 9.4i along b and −2.0 + 11i along c."]}, "run_times": {"this_property": ["r²SCAN single point with independent-particle optics (4 atoms, 784 k-points, 392-point k-mesh for the optics, 66 bands, k·p interpolation between the k-points): 40 s on 4 vCPUs (AMD EPYC)."]}}